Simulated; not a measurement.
{"formula": "Ti3B2", "space_group": "P4/mbm", "property": "phonon spectrum", "method": {"name": "harmonic phonons by finite displacements in r²SCAN", "program": "The DFT code for the forces and phonopy 4.13 for the interpolation, with our own scripts for the force constants and sums", "known_error": "In our tests on crystals that r²SCAN makes magnetic metals, the highest optical frequency at Γ, without any longitudinal shift, was typically 4% from the measured one and at worst 19% (12 crystals), but it gave a stable ferromagnet (hcp Co) a large imaginary mode in two programs."}, "notes": ["The force constants are from frozen waves at 9 distinct wavevectors, on a superlattice that is at least 12 Å across.", "The electrons are smeared by 0.15 eV, which weakens any anomaly that comes from the Fermi surface.", "The sums over the modes are given whether or not the crystal survives to each temperature, and leave out anharmonicity, thermal expansion, the electrons' part and the spins' part.", "The k-points can move a metal's low modes far: in our tests a denser mesh raised one by half in one metal, and made a large imaginary one real in another.", "The spectrum is that of this magnetic state, and weak moments that the real metal lacks could hide an instability.", "An instability that the Fermi surface causes between the calculated wavevectors could be missed, as could a weak one to a uniform strain.", "The Debye temperature is that of a Debye spectrum with the same mean frequency, and can lie far from the usual one, which rests on the sound waves.", "The dispersion's lines are in the reciprocal axes of the conventional cell, and run from Γ up to the wave that doubles the primitive cell. A point with * is interpolated, which is least sure for the lowest branches, and can make a real mode imaginary.", "The remaining notes are on the crystal's structure and ground state.", "r²SCAN can give a metal moments that are too large, or that the real one lacks, and can choose the wrong order."], "structure": {"cell": {"a": 6.048, "c": 3.235}, "sites": [["Ti", "2a", 0, 0, 0], ["Ti", "4h", 0.1791, 0.6791, 0.5], ["B", "4g", 0.3968, 0.8968, 0]], "relaxed_in": "r²SCAN", "starting_structure": "a calculated one from the Open Quantum Materials Database"}, "values": {"has_imaginary_modes": false, "highest_frequency_cm-1": 733, "optical_frequencies_at_gamma_cm-1": [199, 199, 204, 228, 231, 236, 236, 259, 259, 268, 279, 289, 293, 305, 305, 402, 427, 444, 444, 469, 469, 480, 490, 500, 500, 701, 733], "frequencies_at_zone_boundary_cm-1": {"X": [129, 129, 144, 144, 210, 210, 217, 217, 235, 235, 259, 259, 266, 266, 292, 292, 306, 306, 409, 409, 444, 444, 471, 471, 486, 486, 496, 496, 719, 719], "M": [174, 174, 175, 175, 185, 185, 198, 198, 233, 233, 250, 250, 276, 276, 283, 283, 297, 297, 400, 400, 441, 441, 470, 470, 490, 490, 499, 499, 713, 713], "A": [176, 176, 223, 223, 227, 227, 238, 238, 250, 250, 252, 252, 253, 253, 296, 296, 308, 308, 435, 435, 472, 472, 481, 481, 484, 484, 517, 517, 699, 699], "Z": [177, 194, 194, 217, 229, 229, 234, 234, 236, 241, 242, 252, 252, 275, 293, 293, 300, 307, 427, 427, 462, 467, 470, 485, 485, 489, 517, 517, 706, 708], "R": [185, 185, 207, 207, 225, 225, 232, 232, 241, 241, 259, 259, 271, 271, 290, 290, 299, 299, 434, 434, 473, 473, 473, 473, 481, 481, 519, 519, 706, 706]}, "dispersion_cm-1": {"(ζ, 0, 0)": {"ζ = 0": [0, 0, 0, 199, 199, 204, 228, 231, 236, 236, 259, 259, 268, 279, 289, 293, 305, 305, 402, 427, 445, 445, 469, 469, 480, 490, 500, 500, 701, 733], "ζ = 1/4*": [72, 77, 118, 168, 197, 205, 220, 231, 236, 253, 257, 263, 271, 274, 275, 294, 305, 308, 403, 421, 444, 445, 470, 470, 482, 490, 497, 498, 706, 730], "ζ = 1/2": [129, 129, 144, 144, 210, 210, 217, 217, 235, 235, 259, 259, 266, 266, 292, 292, 306, 306, 409, 409, 444, 444, 471, 471, 486, 486, 496, 496, 719, 719]}, "(ζ, ζ, 0)": {"ζ = 0": [0, 0, 0, 199, 199, 204, 228, 231, 236, 236, 259, 259, 268, 279, 289, 293, 305, 305, 402, 427, 445, 445, 469, 469, 480, 490, 500, 500, 701, 733], "ζ = 1/4*": [104, 105, 154, 174, 193, 197, 208, 219, 235, 252, 257, 262, 271, 275, 279, 289, 303, 305, 402, 414, 443, 444, 470, 470, 484, 490, 495, 500, 709, 725], "ζ = 1/2": [174, 174, 175, 175, 185, 185, 198, 198, 233, 233, 250, 250, 276, 276, 283, 283, 297, 297, 400, 400, 441, 441, 470, 470, 490, 490, 499, 499, 713, 713]}, "(0, 0, ζ)": {"ζ = 0": [0, 0, 0, 199, 199, 204, 228, 231, 236, 236, 259, 259, 268, 279, 289, 293, 305, 305, 402, 427, 445, 445, 469, 469, 480, 490, 500, 500, 701, 733], "ζ = 1/4": [139, 139, 185, 191, 205, 205, 220, 234, 234, 240, 247, 258, 277, 277, 284, 286, 286, 299, 439, 439, 441, 458, 472, 477, 487, 487, 502, 502, 701, 723], "ζ = 1/2": [177, 194, 194, 217, 229, 229, 234, 234, 236, 241, 242, 252, 252, 275, 293, 293, 300, 307, 427, 427, 462, 467, 470, 485, 485, 489, 517, 517, 706, 708]}}, "density_of_states": {"bin_width_cm-1": 40, "percent_of_modes": [0, 0, 1, 3, 9, 17, 17, 13, 0, 0, 7, 12, 15, 0, 0, 0, 0, 6, 1]}, "mean_frequency_cm-1": 346, "mean_frequency_by_element_cm-1": {"Ti": 244, "B": 499}, "debye_temperature_of_the_mean_frequency_K": 663, "widest_gap_cm-1": 180, "branch_groups": [{"branches": 18, "range_cm-1": [0, 308], "kinetic_energy_percent": {"Ti": 97}}, {"branches": 10, "range_cm-1": [400, 519], "kinetic_energy_percent": {"B": 95}}, {"branches": 2, "range_cm-1": [699, 733], "kinetic_energy_percent": {"B": 100}}], "zero_point_energy_meV_per_atom": 64.3, "vibrational_free_energy_meV_per_atom": {"50 K": 64, "100 K": 64, "200 K": 57, "298 K": 42, "600 K": -39, "1000 K": -202}, "vibrational_entropy_J_per_K_mol_atoms": {"50 K": 0.3, "100 K": 2.8, "200 K": 10.5, "298 K": 17.6, "600 K": 32.8, "1000 K": 45.0}, "isochoric_heat_capacity_J_per_K_mol_atoms": {"50 K": 1.2, "100 K": 6.8, "200 K": 15.5, "298 K": 19.6, "600 K": 23.4, "1000 K": 24.3}, "isochoric_specific_heat_at_298_K_J_per_g_K": 0.593, "mean_on_site_force_constant_N_per_m": {"Ti": 178, "B": 166}, "rms_displacement_along_one_axis_at_298_K_Å": {"Ti": 0.06, "B": 0.069}, "rms_displacement_along_one_axis_at_0_K_Å": {"Ti": 0.039, "B": 0.058}, "rms_displacement_by_axis_at_298_K_Å": {"Ti": {"c": 0.061, "perpendicular to c": 0.059}, "B": {"c": 0.072, "perpendicular to c": 0.068}}}, "ground_state": {"method": "r²SCAN", "program": "dft", "energy_above_hull_meV_per_atom": 77, "magnetic_order": "antiferromagnetic"}, "notes_on_the_results": {"notes": ["The zone's boundary is listed only where a wave doubles the cell. The softest mode there has 92% of its kinetic energy on Ti, and moves the atoms mostly perpendicular to c. Ti moves furthest.", "The forces are those of its calculated antiferromagnetic order at 0 K."]}, "run_times": {"this_property": ["r²SCAN single point, 35 runs (spin-polarised): from 21 s (20 atoms, 384 k-points) to 9.2 min (40 atoms, 192 k-points) on 16 vCPUs, summing to 3.1 h.", "phonopy, phonon spectrum and thermal properties from given force constants (10 atoms): 2 s on 4 vCPUs (AMD EPYC).", "phonopy, phonon density of states from given force constants (10 atoms): 2 s on 4 vCPUs (AMD EPYC).", "phonopy, phonon dispersion from given force constants (10 atoms): 1 s on 4 vCPUs (AMD EPYC).", "Together these used 50 vCPU-hours."]}}